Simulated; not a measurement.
{"formula": "CaNi2Si", "space_group": "Pmmn", "property": "electric field gradients and quadrupole couplings", "method": {"name": "r²SCAN", "program": "our DFT code", "known_error": "In our tests on 74 crystals, 83 quadrupole couplings of various elements lay typically 10% from the measured ones, and within 25% four times in five, though small ones can be far off."}, "notes": ["The gradients are for atoms at rest. Vzz is the tensor's principal value of largest size. A coupling is the size of eQVzz/h, for the isotope's tabulated quadrupole moment Q (Stone, IAEA, INDC(NDS)-0833, 2021).", "The gradient at Ni is less sure than the known error says. In our repeats of gradients over 0.3 × 10²¹ V/m² that passed our other checks, our DFT code's and VASP's sizes differed by over a quarter at 17 of 48 sites of Ni and 12 of 44 of Ir, against 4% of all others."], "caution": "Some of these results are doubtful; see the notes after them.", "structure": {"origin_choice": 2, "cell": {"a": 3.947, "b": 6.384, "c": 5.342}, "sites": [["Ca", "2a", 0.25, 0.25, 0.1231], ["Ni", "4e", 0.25, 0.062, 0.611], ["Si", "2b", 0.25, 0.75, 0.3927]], "relaxed_in": "r²SCAN", "starting_structure": "a calculated one from the Alexandria database"}, "values": {"sites": {"Ca": {"Vzz_1e21_V_per_m2": -4.04, "asymmetry": 0.18, "Vzz_axis": "along c", "isotope": "43Ca", "quadrupole_coupling_size_MHz": 3.98, "highest_NQR_line_MHz": 0.851}, "Ni": {"Vzz_1e21_V_per_m2": 5.34, "asymmetry": 0.35, "isotope": "61Ni", "quadrupole_coupling_size_MHz": 20.9, "highest_NQR_line_MHz": 10.7}, "Si": {"Vzz_1e21_V_per_m2": 4.54, "asymmetry": 0.25}}}, "ground_state": {"method": "r²SCAN", "program": "our DFT code", "energy_above_hull_meV_per_atom": 0, "magnetic_order": "none"}, "notes_on_the_results": {"notes": ["At Ni and Si, a coarser mesh of k-points may change the gradient by up to a quarter, or by 0.04 × 10²¹ V/m² where it is small."]}, "run_times": {"this_property": ["Our DFT code, r²SCAN single point with electric field gradients, 2 runs (8 atoms): 12 s (1,386 k-points) and 24 s (2,970 k-points) on 16 vCPUs (AMD EPYC)."]}}